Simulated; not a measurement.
{"formula": "CaO2", "space_group": "C2/c", "property": "point defect", "of": {"defect": "interstitial H"}, "method": {"name": "HSE06 supercell at one k-point, with the atoms held where r²SCAN left them after a search in PBEsol, and corrected for its size", "program": "VASP 6.6.1, with our DFT code for the band gap and the permittivities, and pydefect 0.10.1 for the correction"}, "notes": ["Charges from +1 to −1 were calculated, in a supercell of 72 atoms whose images lie 10.4 Å apart. There, at one mean-value k-point, away from Γ, VASP relaxed ten defect structures with PBEsol, and then, with r²SCAN, the best at each charge that the defect held. A relaxation stops, often at its first step in the second functional, once it is predicted to gain under 4 meV more in the first or 8 meV in the second, and that gain is counted. One that runs out of steps may have up to 50 meV left. The size correction (after Kumagai and Oba) uses a static permittivity of 8.0 to 10.2 by axis.", "Only the nearest neighbours are listed, so longer bonds may be left out.", "The remaining notes are on the crystal's structure and ground state.", "The gap in r²SCAN is typically 20 to 30% too narrow, by our tests."], "caution": "Some of these results are doubtful; see the notes after them.", "structure": {"cell": {"a": 7.085, "b": 3.557, "c": 6.691, "beta": 118.87}, "sites": [["Ca", "4e", 0, 0.1578, 0.25], ["O", "8f", 0.1662, 0.3433, 0.0197]], "relaxed_in": "r²SCAN", "starting_structure": "a calculated one from the Open Quantum Materials Database"}, "values": {"host_band_gap_eV": 5.3, "stable_charges": [1, 0, -1], "transition_levels": [{"charges": "+1/0", "above_valence_band_eV": 1.43, "below_conduction_band_eV": 3.88}, {"charges": "0/-1", "above_valence_band_eV": 1.76, "below_conduction_band_eV": 3.54}]}, "ground_state": {"method": "r²SCAN", "program": "our DFT code", "energy_above_hull_meV_per_atom": 0, "magnetic_order": "none"}, "notes_on_the_results": {"notes": ["VASP then ran HSE06 on four of the defect's structures and on the perfect cell, with the atoms held. Those are the states that were stable in r²SCAN or might become so, and the hybrid hasn't tested any other charge. The valence-band top is the perfect cell's highest level, moved by r²SCAN's step from its k-point to the true top, and the gap of 5.3 eV is HSE06's by our DFT code.", "As the Fermi level rises through the gap, the defect's charge goes from +1 to 0, then −1. (+1/0) lies 1.43 eV above the valence-band top and 3.88 eV below the conduction-band bottom. (0/−1) lies 1.76 eV above the valence-band top and 3.54 eV below the conduction-band bottom.", "Counting from the valence-band top, the study from r²SCAN's energies, in the same gap, has (+1/0) at 1.15 eV; (0/−1) at 1.63 eV.", "At a charge of +1, it has 1 O at 1.07 Å. At a charge of 0, with one unpaired electron and 74% of the atoms' spin on one O, it has 1 O at 0.99 Å. At a charge of −1, it has 1 O at 0.97 Å.", "At a charge of −1, HSE06 leaves a force of 1.6 eV/Å, net of any in the perfect cell, on an atom, so that state might gain up to some tenths of an eV by relaxing.", "Not every starting structure settled in the search for a distortion that traps a hole at a charge of −1, so a lower state at a charge of 0 may have been missed. In r²SCAN the lowest state at a charge of −1 came from the proton's own structure, and lies 0.27 eV below the best from the other starting structures. From +1 to that state the H stays bonded to O, and one O–O bond lengthens from 1.50 to 2.32 Å.", "HSE06 often makes so wide a gap too narrow, by a few tenths of an eV or, in the widest, by over 2 eV, so levels may lie further from one edge or both than is given, and one just inside the true gap may be missed."], "on_the_method": {"known_error": "This sort of defect wasn't checked systematically, but donors' levels deeper than 0.1 eV were 0.3 eV from measured ones on average, and anion vacancies' 0.5 eV."}}, "run_times": {"this_property": ["Our DFT code, r²SCAN single point (6 atoms, 144 k-points): 5 s on 4 vCPUs (AMD EPYC).", "Our DFT code, HSE06 single point with band energies (6 atoms, 81 k-points, bands at 5 k-points): 21 s on 16 vCPUs (AMD EPYC).", "Our DFT code, r²SCAN single point with band energies (6 atoms, 256 k-points, bands at 4 k-points): 7 s on 4 vCPUs (AMD EPYC).", "Our DFT code, r²SCAN DFPT Γ-point phonons, permittivity and Born charges with their ground state (6 atoms, 144 k-points, further k-points of its own for the field's response): 11 s on 16 vCPUs (AMD EPYC).", "pydefect, finite-size charge corrections, 27 runs: 2 to 4 s each on 4 vCPUs (AMD EPYC), summing to 77 s.", "Its runs, timed or not, include those on the perfect crystal, and the semilocal search for the defect's structures."]}}